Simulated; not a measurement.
{"formula": "HoCoGe2", "space_group": "Cmcm", "property": "relaxed structure and formation energy", "method": {"name": "r²SCAN", "program": "our DFT code", "known_error": "On compounds of trivalent lanthanides with 4f in the core in our tests, it missed measured volumes by 1.5% and five formation enthalpies by 0.1 eV per atom on average. Its competing phases and elements may have used one too. Put on one zero, their energies agreed within 0.13 meV per atom in nine of ten, but about one magnetic run in fifty ended in another state."}, "notes": ["A learned potential took the relaxation's first steps, and DFT finished it. No distortion of lower symmetry was looked for, except any that an order of spins or orbitals brings, so the crystal may be unstable against one.", "The hull is built from a list of measured and predicted phases of these elements, in the same method. Most of those were relaxed by a learned potential and then loosely by DFT, which in a few left the potential's cell as it was.", "The states at the Fermi level are averaged over about 0.1 eV.", "A label such as Ge1 counts that element's sites, in the structure's order.", "The formation energy is relative to hcp Ho (taken without spin, though weak 5d moments would lower it by about 20 meV per atom), ferromagnetic fcc Co (lower in r²SCAN than its usual form) and diamond Ge.", "A real form can lie above another if it is made at high pressure or temperature. DFT can also misrank two forms, as r²SCAN puts rutile above anatase, and hcp Co above bcc.", "Ho is calculated as trivalent, with its 4f electrons held in the core, so their moment and levels are left out. Its PAW file is pslibrary's, regenerated with an added f projector that was set by agreement with VASP.", "Holding 4f in the core leaves false steps in formation energy from one lanthanide to the next. The energy above the hull mostly cancels these steps. r²SCAN puts the magnetic metals Cr, Fe and Co too low in energy beside many of their compounds, so one that has been made can seem unstable, most of all where that element is among its competing phases. In our tests, the formation energies of CoSb, Co₂P, Zr₂Co, HfCo₂, FeGe, FeSi and Cr₃Si lay about 0.1 to 0.2 eV per atom above measured ones, but those of Pt's alloys with Cr or Fe (CrPt₃, FePt, FePt₃ and Fe₃Pt) lay about as far below. A frozen 4f shell overstates the lanthanides' contraction. In our r²SCAN tests against measured cells, insulators' volumes were typically 2% too large with Pr or Nd and 1 to 2% too small with Dy to Tm, against 0.5% too large with Y, La or Lu."], "values": {"formation_energy_eV_per_atom": -0.608, "energy_above_hull_meV_per_atom": 15, "band_gap_eV": 0.0, "states_at_fermi_level_per_eV_per_atom": 0.41, "unenhanced_sommerfeld_coefficient_mJ_per_K2_per_mol_of_atoms": 0.97, "density_g_per_cm3": 8.88, "volume_Å3_per_atom": 17.26, "magnetic_order_without_4f_moments": "none", "dimensions_of_bonding": 3, "is_polar": false, "nearest_neighbours_Å": {"Co–Ge": 2.23, "Ho–Ge": 3.07}, "neighbours": {"Ho": "10 Ge (2 at 3.07, 6 at 3.09 and 2 at 3.26 Å) and 4 Co at 3.12 Å", "Co": "5 Ge (1 at 2.23, 2 at 2.34 and 2 at 2.35 Å) and 4 Ho at 3.12 Å", "Ge1": "1 Co at 2.23 Å, 2 Ge at 2.52 Å and 6 Ho (4 at 3.09 and 2 at 3.26 Å)", "Ge2": "4 Co (2 at 2.34 and 2 at 2.35 Å), 4 Ge at 2.90 Å and 4 Ho (2 at 3.07 and 2 at 3.09 Å)"}, "shortest_distances_of_other_pairs_Å": {"Co–Co": 3.69}, "lowest_mixture_of_other_formulas": [{"formula": "Ho5Co4Ge10", "space_group": "P4/mbm", "share_of_atoms": 0.792, "formation_energy_eV_per_atom": -0.64, "structure_is_by_analogy": true}, {"formula": "HoCo2Ge2", "space_group": "I4/mmm", "share_of_atoms": 0.208, "formation_energy_eV_per_atom": -0.559, "structure_is_from": "the Materials Project"}], "energy_above_that_mixture_meV_per_atom": 15}, "structure": {"cell": {"a": 4.094, "b": 16.414, "c": 4.108}, "sites": [["Ho", "4c", 0, 0.1102, 0.25], ["Co", "4c", 0, 0.3195, 0.25], ["Ge", "4c", 0, 0.4555, 0.25], ["Ge", "4c", 0, 0.7493, 0.25]], "relaxed_in": "r²SCAN", "before_relaxation": {"source": "a calculated one from the Materials Project", "space_group": "Cmcm", "cell": {"a": 4.099, "b": 16.48, "c": 4.091}, "sites": [["Ho", "4c", 0, 0.1103, 0.25], ["Co", "4c", 0, 0.3197, 0.25], ["Ge", "4c", 0, 0.4551, 0.25], ["Ge", "4c", 0, 0.7493, 0.25]]}}, "notes_on_the_results": {"notes": ["Another structure of this formula, one built by analogy with a form of HoIrGe₂, in space group Immm, lies 6 meV per atom below the crystal. That structure has a formation energy of −0.614 eV per atom and 17.0 Å³ per atom, and is listed with 16 atoms in its primitive cell. On its own mesh of k-points, that structure's gap is zero in r²SCAN.", "The relaxed crystal is itself among the listed phases, one from the Materials Project, and the Materials Project or the COD lists a sample in its space group.", "No lower state came from starting with parallel or opposed spins."]}, "run_times": {"relaxation_and_ground_state": ["The learned potential PET-OMat, first guess at the structure, which DFT may not use (8 atoms): 8 s on 4 vCPUs (AMD EPYC).", "Our DFT code, r²SCAN single point, 8 runs (8 atoms): from 9 s (280 k-points, light settings) to 28 s (280 k-points, spin-polarised, light settings) on 4 vCPUs (AMD EPYC), summing to 2.1 min.", "Our DFT code, r²SCAN single point, 4 runs (16 atoms, spin-polarised, light settings): from 19 s to 35 s (both of those: 144 k-points) on 16 vCPUs (AMD EPYC), summing to 1.8 min.", "Our DFT code, r²SCAN relaxation, 2 runs (8 atoms): 13 s (270 k-points, 6 steps) and 18 s (630 k-points, 5 steps) on 16 vCPUs (AMD EPYC).", "Our DFT code, r²SCAN single point with band energies (8 atoms, 320 k-points, bands at 281 k-points): 13 s on 16 vCPUs (AMD EPYC).", "Together these used 50 vCPU-minutes."]}}